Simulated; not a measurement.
{"formula": "Sr5CaAu6", "space_group": "Immm", "property": "Bader charges", "method": {"name": "r²SCAN, with Bader's analysis of the density", "program": "our DFT code", "known_error": "In our tests on over 100 crystals, our DFT code's and VASP's mean charges of an element differed by 0.01 e in the median, and by about 0.3 e at most, in perchlorates, where our DFT code's match a calculation with all the electrons."}, "notes": ["A Bader charge is not an oxidation state: in a salt it's usually smaller, and in an alloy it also counts how the atoms share the space.", "Our own script averages the atoms' charges, and gives any maximum of the density on a bond between two like atoms of a non-metal or metalloid to those atoms.", "Electrons between the atoms, as in an electride, count as an atom's unless the density has a maximum there.", "The values leave out spin–orbit coupling."], "structure": {"cell": {"a": 5.353, "b": 7.517, "c": 16.034}, "sites": [["Sr", "2a", 0, 0, 0], ["Sr", "4i", 0, 0, 0.332], ["Sr", "4j", 0.5, 0, 0.1647], ["Ca", "2d", 0.5, 0, 0.5], ["Au", "4h", 0, 0.2348, 0.5], ["Au", "8l", 0, 0.258, 0.1623]], "relaxed_in": "r²SCAN", "starting_structure": "a calculated one from the Alexandria database"}, "values": {"mean_charges_e": {"Sr": 1.35, "Ca": 1.4, "Au": -1.36}, "mean_basin_volumes_Å3": {"Sr": 19.3, "Ca": 14.5, "Au": 35.3}}, "ground_state": {"method": "r²SCAN", "program": "our DFT code", "energy_above_hull_meV_per_atom": 63, "magnetic_order": "none"}, "run_times": {"this_property": ["Our DFT code, r²SCAN single point with Bader charges (12 atoms, 320 k-points): 15 s on 16 vCPUs (AMD EPYC)."]}}